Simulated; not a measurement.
{"formula": "W2MnB2", "space_group": "Immm", "property": "electric field gradients and quadrupole couplings", "method": {"name": "r²SCAN", "program": "dft", "known_error": "In our tests on 74 crystals, none a known magnet or with a U, 83 quadrupole couplings lay typically 10% from the measured ones, but small ones can be far off, and in four salts with nearly degenerate d orbitals Fe's Mössbauer splittings were mostly 1.6 to 3 times too large."}, "notes": ["The gradients are for atoms at rest. Vzz is the tensor's principal value of largest size. A coupling is the size of eQVzz/h, for the isotope's tabulated quadrupole moment Q (Stone, IAEA, INDC(NDS)-0833, 2021).", "Spin–orbit coupling is left out, which can move the gradients at and beside W. In our tests it moved some heavy elements' by next to nothing, and Bi's in Bi₂Se₃ by over half.", "We haven't compared a gradient at W with measurement, so the known error doesn't cover it.", "The gradients are those of the magnetic state, whose order, uneven filling of the orbitals or slight distortion can give a site a gradient or an asymmetry that the structure's symmetry forbids. Where it makes a site's atoms differ, the largest is given. An NQR line leaves out the hyperfine field of that order, which would split it.", "The remaining notes are on the crystal's structure and ground state.", "r²SCAN can give a metal moments that are too large, or that the real one lacks, and can choose the wrong order."], "caution": "Some of these results are doubtful; see the notes after them.", "values": {"sites": {"W": {"Vzz_1e21_V_per_m2": -1.84, "asymmetry": 0.46}, "Mn": {"Vzz_1e21_V_per_m2": -1.54, "asymmetry": 0.94, "isotope": "55Mn", "quadrupole_coupling_size_MHz": 12.3, "highest_NQR_line_MHz": 3.29}, "B": {"Vzz_1e21_V_per_m2": -0.39, "asymmetry": 0.28, "Vzz_axis": "along a", "isotope": "11B", "quadrupole_coupling_size_MHz": 0.382, "highest_NQR_line_MHz": 0.193}}}, "structure": {"cell": {"a": 3.163, "b": 4.692, "c": 7.083}, "sites": [["W", "4i", 0, 0, 0.2957], ["Mn", "2b", 0, 0.5, 0.5], ["B", "4g", 0, 0.3053, 0]], "relaxed_in": "r²SCAN", "starting_structure": "a calculated one from the Alexandria database"}, "ground_state": {"method": "r²SCAN", "program": "dft", "energy_above_hull_meV_per_atom": 50, "magnetic_order": "ferromagnetic"}, "notes_on_the_results": {"notes": ["By Löwdin's projections, B's p orbital along the axis of Vzz holds 0.96 electrons, and the two across it 0.91 each on average. These counts move charge from anions to cations, so they compare only between sites with like neighbours, and to about 0.03 electron. In our tests an imbalance of under 0.2 electron followed the gradient poorly.", "At W and Mn, a coarser mesh of k-points may change the gradient by up to a quarter, or by 0.04 × 10²¹ V/m² where it is small.", "Where the asymmetry is near 1, Vzz's sign and axis say little.", "The remaining notes are on the crystal's structure and ground state.", "The crystal lies 50 meV per atom above another structure of this formula, a measured one (COD 1510759) in space group P4/mbm."]}, "run_times": {"this_property": ["r²SCAN single point with electric field gradients, 2 runs (5 atoms, spin-polarised): 66 s (3,600 k-points) and 96 s (7,776 k-points) on 16 vCPUs (Intel Xeon).", "r²SCAN single point (5 atoms, 2,048 k-points, spin-polarised): 1.9 min on 4 vCPUs (Intel Xeon).", "Together these used 51 vCPU-minutes."]}}